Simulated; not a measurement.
{"formula": "TlLuMnSe3", "space_group": "Cmcm", "property": "relaxed structure and formation energy", "method": {"name": "r²SCAN+rVV10", "program": "our DFT code"}, "notes": ["A learned potential took the relaxation's first steps, and DFT finished it. No distortion of lower symmetry was looked for, except any that an order of spins or orbitals brings, so the crystal may be unstable against one.", "The values with spin–orbit coupling rest on a further run, with no atom moved and the spins started along c. All the others leave it out. In our tests on six compounds, our DFT code and VASP differed by 0.01 eV per atom on average in the coupling's effect on the formation energy.", "The hull is built from a list of measured and predicted phases of these elements, in the same method. Most of those were relaxed by a learned potential and then loosely by DFT, which in a few left the potential's cell as it was.", "In our tests the cohesive energies of 22 transition metals missed by 0.4 eV per atom on average, and a compound carries its elements' errors in proportion.", "Without spin–orbit coupling, which lowers free atoms of Tl, Pb, Bi and Po, the cohesive energy is too high.", "A label such as Se1 counts that element's sites, in the structure's order.", "Our list of phases has no other structure of this formula, so none was compared.", "Its gap is called direct or indirect in the zone of the magnetic cell, which is twice as large as the crystal's primitive cell and folds its bands.", "Without a U, the gap in r²SCAN+rVV10 of a compound with moments on an open d shell can be several times too narrow.", "r²SCAN+rVV10 can choose the wrong magnetic order, or give one to a crystal that really has none."], "structure": {"cell": {"a": 4.049, "b": 14.303, "c": 10.777}, "sites": [["Tl", "4c", 0, 0.2551, 0.25], ["Lu", "4a", 0, 0, 0], ["Mn", "4c", 0, 0.5456, 0.25], ["Se", "4c", 0, 0.939, 0.25], ["Se", "8f", 0, 0.3689, 0.5509]], "relaxed_in": "r²SCAN+rVV10", "before_relaxation": {"source": "a calculated one from the Open Quantum Materials Database", "space_group": "Cmcm", "cell": {"a": 4.081, "b": 14.635, "c": 10.804}, "sites": [["Tl", "4c", 0, 0.251, 0.25], ["Lu", "4a", 0, 0, 0], ["Mn", "4c", 0, 0.5417, 0.25], ["Se", "4c", 0, 0.9357, 0.25], ["Se", "8f", 0, 0.3717, 0.5536]]}}, "values": {"formation_energy_eV_per_atom": -1.307, "energy_above_hull_meV_per_atom": 31, "cohesive_energy_eV_per_atom": 4.39, "band_gap_eV": 1.81, "gap_is_direct": false, "least_direct_gap_eV": 1.93, "density_g_per_cm3": 7.14, "volume_Å3_per_atom": 26.0, "magnetic_order": "antiferromagnetic", "kind_of_order_is_decided_in_this_method": true, "net_moment_μB_per_formula_unit": 0.0, "formation_energy_with_spin_orbit_eV_per_atom": -1.278, "band_gap_with_spin_orbit_eV": 1.72, "dimensions_of_bonding": 3, "is_polar": false, "nearest_neighbours_Å": {"Mn–Se": 2.47, "Lu–Se": 2.81, "Tl–Se": 3.32}, "neighbours": {"Tl": "8 Se (2 at 3.32, 4 at 3.44 and 2 at 3.63 Å) and 2 Mn at 3.62 Å", "Lu": "6 Se (4 at 2.81 and 2 at 2.83 Å) [LuSe₆ octahedron]", "Mn": "4 Se (2 at 2.47 and 2 at 2.53 Å), 4 Lu at 3.43 Å and 2 Tl at 3.62 Å [MnSe₄ tetrahedron, angles 106 to 121°]", "Se1": "2 Mn at 2.53 Å (106° apart), 2 Lu at 2.83 Å and 2 Tl at 3.32 Å", "Se2": "1 Mn at 2.47 Å, 2 Lu at 2.81 Å and 3 Tl (2 at 3.44 and 1 at 3.63 Å)"}, "lowest_mixture_of_other_formulas": [{"formula": "TlLuSe2", "space_group": "R-3m", "share_of_atoms": 0.667, "formation_energy_eV_per_atom": -1.541, "structure_is_from": "the Materials Project"}, {"formula": "MnSe", "space_group": "P6_3/mmc", "share_of_atoms": 0.333, "formation_energy_eV_per_atom": -0.93, "structure_is_from": "the Materials Project"}], "energy_above_that_mixture_meV_per_atom": 31}, "notes_on_the_results": {"notes": ["Through its 8 Se, Tl shares faces with 2 Tl, edges with 4 Tl, 6 Lu and 3 Mn, and corners with 4 Lu and 4 Mn. Through its 6 Se, Lu shares edges with 6 Tl, 2 Lu and 4 Mn, and corners with 4 Tl and 2 Lu (Lu–Se–Lu 144°). Through its 4 Se, Mn shares edges with 3 Tl and 4 Lu, and corners with 4 Tl and 2 Mn (Mn–Se–Mn 106°).", "The formation energy is relative to hcp Tl, hcp Lu (ferromagnetic in r²SCAN+rVV10, unlike the real metal; the moments lower that metal by about 25 meV per Lu atom), antiferromagnetic δ-Mn (lower in r²SCAN+rVV10 than its usual form) and trigonal Se."], "on_the_method": {"known_error": "On compounds with a large volume per atom in our tests, it missed measured formation enthalpies by 0.06 eV per atom and volumes by 1.7% on average. Its competing phases and elements may have used any of our builds. Put on one zero, their energies agreed within 0.13 meV per atom in nine of ten, but about one magnetic run in fifty ended in another state."}}, "run_times": {"relaxation_and_ground_state": ["The learned potential PET-OMat, first guess at the structure, which DFT may not use (12 atoms): 11 s on 4 vCPUs (AMD EPYC).", "Our DFT code, r²SCAN+rVV10 single point, 8 runs (spin-polarised): from 23 s (12 atoms, 24 k-points, light settings) to 48 s (24 atoms, 12 k-points, light settings) on 4 vCPUs (Intel Xeon), summing to 4.3 min.", "Our DFT code, r²SCAN+rVV10 single point, 5 runs (24 atoms, spin-polarised, light settings): from 12 s (15 k-points) to 21 s (12 k-points) on 16 vCPUs, summing to 78 s.", "Our DFT code, r²SCAN+rVV10 relaxation, 4 runs (spin-polarised): from 22 s (12 atoms, 144 k-points, 2 steps) to 46 s (24 atoms, 20 k-points, 7 steps) on 16 vCPUs (Intel Xeon), summing to 2.2 min.", "Our DFT code, r²SCAN+rVV10 single point with band energies, 4 runs (24 atoms, spin-polarised): from 23 s (12 k-points, bands at 16 k-points) to 1.9 min (72 k-points, bands at 70 k-points) on 16 vCPUs, summing to 5.0 min.", "Our DFT code, r²SCAN+rVV10+SOC single point with band energies (24 atoms, 12 k-points, bands at 16 k-points): 2.2 min on 16 vCPUs (Intel Xeon).", "Together these used 3.2 vCPU-hours."]}}